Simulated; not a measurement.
{"formula": "BiPaS4", "space_group": "C2/m", "property": "electric field gradients and quadrupole couplings", "method": {"name": "r²SCAN+rVV10", "program": "dft", "known_error": "In our tests on 74 crystals, 83 quadrupole couplings of various elements lay typically 10% from the measured ones, and within 25% four times in five, though small ones can be far off."}, "notes": ["The gradients are for atoms at rest. Vzz is the tensor's principal value of largest size. A coupling is the size of eQVzz/h, for the isotope's tabulated quadrupole moment Q (Stone, IAEA, INDC(NDS)-0833, 2021, and for Bi arXiv:2503.19488). A site's number counts its element's sites in the structure's order. The gradients are calculated with harder PAW data than usual, which can change the gradients at elements other than Bi by about a tenth.", "Spin–orbit coupling is left out, which can move the gradients at and beside Bi and Pa. In our tests it moved some heavy elements' by next to nothing, and Bi's in Bi₂Se₃ by over half.", "The remaining notes are on the crystal's structure and ground state.", "Few compounds of Pa have been made, so a missing competing phase is likelier than usual.", "Without spin–orbit coupling, the gap in r²SCAN+rVV10 of a compound of Pb, Bi or Po can be far wider than the real one, as it is in PbTe and Bi₂Te₃.", "With spin–orbit coupling a gap in r²SCAN+rVV10 is usually too narrow, so it needn't be nearer the real one than the gap without."], "values": {"sites": {"Bi": {"Vzz_1e21_V_per_m2": 10.5, "asymmetry": 0.06, "Vzz_axis": "at 65° to its shortest bond (to S)", "isotope": "209Bi", "quadrupole_coupling_size_MHz": 107, "highest_NQR_line_MHz": 17.9}, "Pa": {"Vzz_1e21_V_per_m2": 25.4, "asymmetry": 0.04}, "S1": {"Vzz_1e21_V_per_m2": 5.29, "asymmetry": 0.02, "isotope": "33S", "quadrupole_coupling_size_MHz": 8.88, "highest_NQR_line_MHz": 4.44}, "S2": {"Vzz_1e21_V_per_m2": -6.56, "asymmetry": 0.14, "isotope": "33S", "quadrupole_coupling_size_MHz": 11.0, "highest_NQR_line_MHz": 5.52}}}, "structure": {"cell": {"a": 13.56, "b": 4.058, "c": 6.947, "beta": 121.2}, "sites": [["Bi", "2a", 0, 0, 0], ["Pa", "2d", 0, 0.5, 0.5], ["S", "4i", 0.1224, 0, 0.773], ["S", "4i", 0.3763, 0, 0.6872]], "relaxed_in": "r²SCAN+rVV10", "starting_structure": "a calculated one from the Alexandria database"}, "ground_state": {"method": "r²SCAN+rVV10", "program": "dft", "energy_above_hull_meV_per_atom": 37, "magnetic_order": "none"}, "notes_on_the_results": {"notes": ["By Löwdin's projections, Bi's p orbital along the axis of Vzz holds 0.67 electrons, and the two across it 0.71 each on average. These counts move charge from anions to cations, so they compare only between sites with like neighbours, and to about 0.03 electron. In our tests an imbalance of under 0.2 electron followed the gradient poorly."]}, "run_times": {"this_property": ["r²SCAN+rVV10 single point with electric field gradients (6 atoms, 240 k-points, 800 eV cutoff): 2.3 min on 4 vCPUs (Intel Xeon).", "r²SCAN+rVV10 single point (6 atoms, 240 k-points): 36 s on 4 vCPUs (Intel Xeon).", "Together these used 11 vCPU-minutes."]}}